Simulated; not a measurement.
{"formula": "Ti2Co3Ge2", "space_group": "R3m", "property": "electric field gradients and quadrupole couplings", "method": {"name": "r²SCAN", "program": "dft", "known_error": "In our tests on 74 crystals, none a known magnet or with a U, 83 quadrupole couplings lay typically 10% from the measured ones, but small ones can be far off, and in four salts with nearly degenerate d orbitals Fe's Mössbauer splittings were mostly 1.6 to 3 times too large."}, "notes": ["The gradients are for atoms at rest. Vzz is the tensor's principal value of largest size. A coupling is the size of eQVzz/h, for the isotope's tabulated quadrupole moment Q (Stone, IAEA, INDC(NDS)-0833, 2021). A site's number counts its element's sites in the structure's order.", "The gradients are those of the magnetic state, whose order, uneven filling of the orbitals or slight distortion can give a site a gradient or an asymmetry that the structure's symmetry forbids. Where it makes a site's atoms differ, the largest is given. An NQR line leaves out the hyperfine field of that order, which would split it.", "The remaining notes are on the crystal's structure and ground state.", "r²SCAN puts the magnetic metals Cr, Fe and Co too low in energy beside many of their compounds, so one that has been made can seem unstable, most of all where that element is among its competing phases.", "r²SCAN can give a metal moments that are too large, or that the real one lacks, and can choose the wrong order."], "structure": {"cell": {"a": 4.026, "c": 19.64}, "sites": [["Ti", "3a", 0, 0, 0], ["Ti", "3a", 0, 0, 0.4886], ["Co", "3a", 0, 0, 0.122], ["Co", "3a", 0, 0, 0.6168], ["Co", "3a", 0, 0, 0.8714], ["Ge", "3a", 0, 0, 0.249], ["Ge", "3a", 0, 0, 0.7421]], "relaxed_in": "r²SCAN", "starting_structure": "a guess, made by putting other elements into another crystal's structure, and relaxing or resizing it with learned potentials"}, "values": {"sites": {"Ti1": {"Vzz_1e21_V_per_m2": -4.53, "asymmetry": 0.0, "isotope": "49Ti", "quadrupole_coupling_size_MHz": 27.1, "highest_NQR_line_MHz": 5.8}, "Ti2": {"Vzz_1e21_V_per_m2": 3.59, "asymmetry": 0.0, "isotope": "49Ti", "quadrupole_coupling_size_MHz": 21.4, "highest_NQR_line_MHz": 4.6}, "Co1": {"Vzz_1e21_V_per_m2": 1.62, "asymmetry": 0.0, "Vzz_axis": "along c (along its bonds to Ge and Ti)", "isotope": "59Co", "quadrupole_coupling_size_MHz": 16.5, "highest_NQR_line_MHz": 3.54}, "Co2": {"Vzz_1e21_V_per_m2": -0.72, "asymmetry": 0.0, "Vzz_axis": "along c (along its bonds to Ge and Ti)", "isotope": "59Co", "quadrupole_coupling_size_MHz": 7.31, "highest_NQR_line_MHz": 1.57}, "Co3": {"Vzz_1e21_V_per_m2": -0.84, "asymmetry": 0.0, "Vzz_axis": "along c (along its bonds to Ge and Ti)", "isotope": "59Co", "quadrupole_coupling_size_MHz": 8.56, "highest_NQR_line_MHz": 1.83}, "Ge1": {"Vzz_1e21_V_per_m2": 3.68, "asymmetry": 0.0, "isotope": "73Ge", "quadrupole_coupling_size_MHz": 17.4, "highest_NQR_line_MHz": 2.9}, "Ge2": {"Vzz_1e21_V_per_m2": -0.58, "asymmetry": 0.0, "isotope": "73Ge", "quadrupole_coupling_size_MHz": 2.75, "highest_NQR_line_MHz": 0.459}}}, "ground_state": {"method": "r²SCAN", "program": "dft", "energy_above_hull_meV_per_atom": 15, "magnetic_order": "ferromagnetic"}, "notes_on_the_results": {"notes": ["By Löwdin's projections, Co1's d orbitals hold 7.98 electrons, and dxy + dx²−y² − (dxz + dyz)/2 − dz² is +0.04, with z along the axis of Vzz; Co2's d orbitals hold 8.01 electrons, and dxy + dx²−y² − (dxz + dyz)/2 − dz² is −0.02, with z along the axis of Vzz; Co3's d orbitals hold 7.92 electrons, and dxy + dx²−y² − (dxz + dyz)/2 − dz² is −0.03, with z along the axis of Vzz. These counts move charge from anions to cations, so they compare only between sites with like neighbours, and to about 0.03 electron. A positive imbalance makes Vzz more positive, but uneven p orbitals, which aren't counted, often outweigh it.", "At Ti1, Ti2, Ge1 and Ge2, a coarser mesh of k-points may change the gradient by up to a quarter, or by 0.04 × 10²¹ V/m² where it is small."]}, "run_times": {"this_property": ["r²SCAN single point with electric field gradients, 2 runs (7 atoms, spin-polarised): 72 s (2,048 k-points) and 2.2 min (4,000 k-points) on 16 vCPUs (AMD EPYC).", "r²SCAN single point (7 atoms, 864 k-points, spin-polarised): 2.4 min on 4 vCPUs (AMD EPYC).", "Together these used 64 vCPU-minutes."]}}